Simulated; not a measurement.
{"formula": "KCoZrS3", "space_group": "P2_1/m", "property": "magnetic ground state among collinear orders", "method": {"name": "r²SCAN", "program": "dft", "known_error": "On insulators without a U in our tests, it told rightly whether a magnet has a net moment or is an antiferromagnet in 124 of 135, missed measured ordered moments by 0.4 μB on average, and gave an order to 9 of 22 that really have none. Its competing phases and elements may have used any of our builds. Put on one zero, their energies agreed within 0.13 meV per atom in nine of ten, but about one magnetic run in fifty ended in another state."}, "notes": ["The moments are spins alone, and a site's is that within a sphere whose radius is about 0.4 of its atom's shortest bond.", "r²SCAN's large moments can open a gap in a chalcogenide or pnictide of Fe, Co or Ni that is really a metal, as FeSe is, though a real gap may also be over twice as wide."], "caution": "Some of these results are doubtful; see the notes after them.", "values": {"magnetic_order": "antiferromagnetic", "kind_of_order_is_decided_in_this_method": true, "net_moment_μB_per_formula_unit": 0.0, "site_moments_μB": {"Co": [1.74, -1.74], "Zr": [0.05, -0.05]}, "list_of_orders": [{"order": "spins opposed in none of the Co–Co pairs at 2.55 Å, all at 8.19 Å and all at 8.21 Å", "energy_meV_per_magnetic_atom": 0.0}, {"order": "parallel spins", "energy_meV_per_magnetic_atom": 0}, {"order": "the ground state's order (spins opposed in all of the Co–Co pairs at 2.55 Å, all at 8.19 Å and all at 8.21 Å)", "energy_meV_per_magnetic_atom": 1.0}, {"order": "spins opposed in all of the Co–Co pairs at 2.55 Å, none at 8.19 Å and none at 8.21 Å", "energy_meV_per_magnetic_atom": 1.1}]}, "structure": {"cell": {"a": 8.527, "b": 3.707, "c": 9.134, "beta": 111.44}, "sites": [["K", "2e", 0.2213, 0.25, 0.2454], ["Co", "2e", 0.0808, 0.25, 0.6048], ["Zr", "2e", 0.6871, 0.25, 0.1642], ["S", "2e", 0.1166, 0.25, 0.864], ["S", "2e", 0.5338, 0.25, 0.8519], ["S", "2e", 0.7898, 0.25, 0.4613]], "relaxed_in": "r²SCAN", "starting_structure": "a calculated one from the Alexandria database"}, "ground_state": {"method": "r²SCAN", "program": "dft", "energy_above_hull_meV_per_atom": 0}, "notes_on_the_results": {"notes": ["By their coarse meshes of k-points, the list's energies can be several meV off.", "Spins are opposed in all of the Co–Co pairs at 2.66 Å and in none at 3.71 Å. The spins form alternating (010) layers, 1.9 Å apart.", "This is the lowest state found from 11 collinear starts. The list's distances and energies, per Co, are from rougher runs with fewer k-points, on the structure relaxed from parallel spins. With the two compared states relaxed and with the full k-points, this state lies 32 meV per Co below parallel spins. The order that is lowest in the list has no final run to set against this one, so the pattern of the opposed spins is in doubt. The list leaves out further states, from +1.1 up.", "This order ends lower than in the list, after a relaxation that shifts atoms by up to 0.09 Å."]}}